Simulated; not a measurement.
{"formula": "SrLa5N6", "space_group": "C2/m", "property": "relaxed structure and formation energy", "method": {"name": "r²SCAN", "program": "dft", "known_error": "On compounds other than oxides and halides in our tests, it missed measured formation enthalpies by 0.06 eV per atom and volumes by 1.6% on average. Its competing phases and elements may have used any of our builds. Put on one zero, their energies agreed within 0.13 meV per atom in nine of ten, but about one magnetic run in fifty ended in another state."}, "notes": ["A learned potential took the relaxation's first steps, and DFT finished it. No distortion of lower symmetry was looked for, except any that an order of spins or orbitals brings, so the crystal may be unstable against one.", "The hull is built from a list of measured and predicted phases of these elements, in the same method. Most of those were relaxed by a learned potential and then loosely by DFT, which in a few left the potential's cell as it was.", "The states at the Fermi level are averaged over about 0.1 eV.", "A label such as La1 counts that element's sites, in the structure's order.", "The formation energy is relative to fcc Sr (ferromagnetic in r²SCAN, unlike the real metal; the moments lower that metal by about 8 meV per Sr atom), double hcp La and N₂ molecules.", "Our list of phases has no other structure of this formula, so none was compared."], "structure": {"cell": {"a": 6.501, "b": 11.184, "c": 6.496, "beta": 110.04}, "sites": [["Sr", "2a", 0, 0, 0], ["La", "2d", 0, 0.5, 0.5], ["La", "4g", 0, 0.333, 0], ["La", "4h", 0, 0.1671, 0.5], ["N", "4i", 0.2646, 0, 0.743], ["N", "8j", 0.2393, 0.3249, 0.7437]], "relaxed_in": "r²SCAN", "before_relaxation": {"source": "a calculated one from the Alexandria database", "space_group": "C2/m", "cell": {"a": 6.499, "b": 11.227, "c": 6.492, "beta": 109.73}, "sites": [["Sr", "2a", 0, 0, 0], ["La", "2d", 0, 0.5, 0.5], ["La", "4g", 0, 0.3332, 0], ["La", "4h", 0, 0.1674, 0.5], ["N", "4i", 0.2664, 0, 0.7426], ["N", "8j", 0.2386, 0.3241, 0.7434]]}}, "values": {"formation_energy_eV_per_atom": -1.339, "energy_above_hull_meV_per_atom": 50, "cohesive_energy_eV_per_atom": 5.52, "band_gap_eV": 0.0, "states_at_fermi_level_per_eV_per_atom": 0.77, "unenhanced_sommerfeld_coefficient_mJ_per_K2_per_mol_of_atoms": 1.81, "density_g_per_cm3": 6.48, "volume_Å3_per_atom": 18.49, "magnetic_order": "none", "dimensions_of_bonding": 3, "is_polar": false, "nearest_neighbours_Å": {"La–N": 2.52, "Sr–N": 2.75}, "neighbours": {"Sr": "6 N (4 at 2.75 and 2 at 2.78 Å) [SrN₆ octahedron]", "La1": "6 N (2 at 2.55 and 4 at 2.66 Å), 10 La (2 at 3.72 and 8 at 3.75 Å) and 2 Sr at 3.73 Å [LaN₆ octahedron, angles 85 to 95°]", "La2": "6 N (2 at 2.61, 2 at 2.62 and 2 at 2.64 Å), 3 Sr (1 at 3.72 and 2 at 3.75 Å) and 9 La (3 at 3.73, 4 at 3.74 and 2 at 3.75 Å) [LaN₆ octahedron, angles 88 to 95°]", "La3": "6 N (2 at 2.52, 2 at 2.66 and 2 at 2.69 Å), 10 La at 3.72 to 3.75 Å and 2 Sr at 3.75 Å [LaN₆ octahedron, angles 88 to 95°]", "N1": "5 La (1 at 2.55, 2 at 2.62 and 2 at 2.66 Å) and 1 Sr at 2.78 Å", "N2": "5 La at 2.52 to 2.69 Å and 1 Sr at 2.75 Å"}, "lowest_mixture_of_other_formulas": [{"formula": "LaN", "space_group": "I4mm", "share_of_atoms": 0.833, "formation_energy_eV_per_atom": -1.531, "structure_is_from": "our own calculations"}, {"formula": "SrN", "space_group": "C2/m", "share_of_atoms": 0.167, "formation_energy_eV_per_atom": -0.679, "structure_is_from": "the Materials Project"}], "energy_above_that_mixture_meV_per_atom": 50}, "notes_on_the_results": {"notes": ["Through its 6 N, Sr shares edges with 12 La, and corners with 6 La. Through their 6 N, La1 and La3 each share edges with 2 Sr and 10 La, and corners with 2 Sr and 4 La (La–N–La 175°). Through its 6 N, La2 shares edges with 3 Sr and 9 La, and corners with 6 La (La–N–La 175°).", "The LaN in the mixture lies 12 meV per atom below a measured form, which is in space group Fm-3m (COD 1537959).", "The relaxed crystal is itself among the listed phases, one from Alexandria.", "No lower state came from starting with parallel spins.", "Its Fermi level lies about 0.3 eV below a gap of about 0.7 eV, with 1 hole between them for every 12 atoms."]}, "run_times": {"relaxation_and_ground_state": ["The learned potential PET-MAD, first guess at the structure, which DFT may not use (12 atoms): 13 s on 4 vCPUs (AMD EPYC).", "r²SCAN single point, 2 runs (12 atoms): 12 s (36 k-points, spin-polarised) and 20 s (160 k-points, light settings) on 4 vCPUs.", "r²SCAN single point, 3 runs (12 atoms): from 8 s to 14 s (both of those: 160 k-points, spin-polarised, light settings) on 16 vCPUs (AMD EPYC), summing to 32 s.", "r²SCAN relaxation (12 atoms, 192 k-points, 8 steps): 16 s on 16 vCPUs (AMD EPYC).", "r²SCAN single point with band energies (12 atoms, 6×6×6 k-mesh, bands at 282 k-points): 19 s on 16 vCPUs (AMD EPYC).", "Together these used 21 vCPU-minutes."]}}